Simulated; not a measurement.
{"formula": "ScTiCu4ZnAl", "space_group": "P4/mmm", "property": "Bader charges", "method": {"name": "r²SCAN, with Bader's analysis of the density", "program": "our DFT code", "known_error": "In our tests on over 100 crystals, our DFT code's and VASP's mean charges of an element differed by 0.01 e in the median, and by about 0.3 e at most, in perchlorates, where our DFT code's match a calculation with all the electrons."}, "notes": ["A Bader charge is not an oxidation state: in a salt it's usually smaller, and in an alloy it also counts how the atoms share the space.", "Our own script averages the atoms' charges, and gives any maximum of the density on a bond between two like atoms of a non-metal or metalloid to those atoms.", "Electrons between the atoms, as in an electride, count as an atom's unless the density has a maximum there."], "values": {"mean_charges_e": {"Sc": 1.51, "Ti": 1.35, "Cu": -0.9, "Zn": -0.07, "Al": 0.82}, "mean_basin_volumes_Å3": {"Sc": 10.3, "Ti": 10.2, "Cu": 16.2, "Zn": 13.5, "Al": 11.6}}, "structure": {"cell": {"a": 4.295, "c": 5.994}, "sites": [["Sc", "1a", 0, 0, 0], ["Ti", "1d", 0.5, 0.5, 0.5], ["Cu", "4i", 0, 0.5, 0.264], ["Zn", "1b", 0, 0, 0.5], ["Al", "1c", 0.5, 0.5, 0]], "relaxed_in": "r²SCAN", "starting_structure": "a calculated one from the Open Quantum Materials Database"}, "ground_state": {"method": "r²SCAN", "program": "our DFT code", "energy_above_hull_meV_per_atom": 2, "magnetic_order": "none"}, "run_times": {"this_property": ["Our DFT code, r²SCAN single point with Bader charges (8 atoms, 768 k-points): 30 s on 4 vCPUs (AMD EPYC)."]}}